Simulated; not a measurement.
{"formula": "CsTbSnI6", "space_group": "P312", "property": "effective masses", "method": {"name": "r²SCAN+rVV10 without spin–orbit coupling or phonons, as the bare bands' conductivity masses, averaged over each edge's carriers at 300 K", "program": "Our DFT code and BoltzTraP2 26.3.1"}, "notes": ["A carrier's mass is the harmonic mean over directions.", "The distance to the next band is the least at one k-point, among the states within 0.1 eV of the edge.", "Spin–orbit coupling on its heavy atoms can change the masses markedly.", "Real 4f levels, which are left out, can lie within the gap, and then take the place of a band edge.", "Coordinates of k are in the reciprocal axes of the conventional cell.", "The remaining notes are on the crystal's structure and ground state.", "Tb is calculated as trivalent, with its 4f electrons held in the core, so their moment and levels are left out. Its PAW file is pslibrary's, regenerated with an added f projector that was set by agreement with VASP.", "The gap in r²SCAN+rVV10 is usually too narrow, but the 4f levels that are left out, above all Pr's and Tb's, can really lie inside a wide gap, and make the real one narrower still.", "With spin–orbit coupling a gap in r²SCAN+rVV10 is usually too narrow, so it needn't be nearer the real one than the gap without.", "The ground state's values with spin–orbit coupling are our DFT code's without it, plus the changes that VASP finds in r²SCAN, since our DFT code can't add it with our PAW files that hold 4f electrons in the core."], "caution": "Some of these results are doubtful; see the notes after them.", "structure": {"cell": {"a": 8.079, "c": 7.852}, "sites": [["Cs", "1a", 0, 0, 0], ["Tb", "1d", "1/3", "2/3", 0.5], ["Sn", "1f", "2/3", "1/3", 0.5], ["I", "6l", 0.0115, 0.3885, 0.2697]], "relaxed_in": "r²SCAN+rVV10", "starting_structure": "a calculated one from the Alexandria database"}, "values": {"electron_mass_mₑ": 2.4, "electron_masses_by_direction_mₑ": {"in the ab plane": 1.8, "along c": 11}, "electron_density_of_states_mass_mₑ": 3.3, "effective_density_of_conduction_states_at_300_K_per_cm3": 1.5e+20, "conduction_bottom_at": "near k = (0.66, −0.32, 0.3)", "distance_to_the_next_conduction_band_eV": 0.16, "hole_mass_mₑ": 3.4, "hole_masses_by_direction_mₑ": {"in the ab plane": 3.0, "along c": 4.9}, "hole_density_of_states_mass_mₑ": 3.9, "effective_density_of_valence_states_at_300_K_per_cm3": 2e+20, "valence_top_at": "near k = (0.66, −0.32, 0.3)", "distance_to_the_next_valence_band_eV": 0.79}, "ground_state": {"method": "r²SCAN+rVV10", "program": "our DFT code", "energy_above_hull_meV_per_atom": 44, "magnetic_order_without_4f_moments": "none"}, "notes_on_the_results": {"notes": ["The remaining notes are on the crystal's structure and ground state.", "The ground state's band edges weren't searched for again with spin–orbit coupling, so its gap with that may be too wide."], "on_the_method": {"known_error": "We have no test on bands as narrow as its holes', whose masses depend strongly on the functional, and whose real carriers often hop as small polarons."}}, "run_times": {"this_property": ["Our DFT code, r²SCAN+rVV10 single point with band energies, 3 runs (9 atoms, 3×3×3 k-mesh): from 18 s (bands at 2 k-points) to 41 s (bands at 24 k-points) on 4 vCPUs (Intel Xeon), summing to 94 s.", "Our DFT code, r²SCAN+rVV10 single point with band energies, 3 runs (9 atoms, 3×3×3 k-mesh): from 34 s (bands at 119 k-points) to 38 s (bands at 320 k-points) on 16 vCPUs (Intel Xeon), summing to 1.8 min.", "BoltzTraP2, band interpolation and Boltzmann transport (9 atoms, 4 bands, 133 irreducible k-points): 4 s on 4 vCPUs (Intel Xeon).", "Together these used 36 vCPU-minutes."]}}